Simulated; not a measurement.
{"formula": "Ca5(PO4)3Br", "space_group": "P6_3/m", "property": "phonon spectrum", "method": {"name": "harmonic phonons by finite displacements in r²SCAN", "program": "The DFT code for the forces and phonopy 4.13 for the interpolation, with our own scripts for the force constants and sums", "known_error": "In our tests of r²SCAN on insulators without moments, the highest optical frequency at Γ, without any longitudinal shift, was typically 1.3% from the measured one (91 crystals) and the entropy at 298 K 1.2% (62), with nine in ten within about 6 and 4%, but one soft polar mode was 30% too low."}, "notes": ["The force constants are from frozen waves at 4 distinct wavevectors, on a superlattice that is at least 13 Å across.", "The LO–TO splitting is from Born charges and ε∞ found by perturbation theory with r²SCAN.", "The sums over the modes are given whether or not the crystal survives to each temperature, and leave out anharmonicity and thermal expansion.", "An instability between the calculated wavevectors could be missed, as could a weak one to a uniform strain.", "The Debye temperature is that of a Debye spectrum with the same mean frequency, and can lie far from the usual one, which rests on the sound waves.", "The dispersion's lines are in the reciprocal axes of the conventional cell, and run from Γ up to the wave that doubles the primitive cell. A point with * is interpolated, which is least sure for the lowest branches, and can make a real mode imaginary. At ζ = 0 the longitudinal modes have their shift for that direction. Only the lowest and the highest modes are listed, and … stands for the rest.", "The remaining notes are on the crystal's structure and ground state.", "The gap in r²SCAN is typically 20 to 30% too narrow, by our tests."], "values": {"has_imaginary_modes": false, "highest_frequency_cm-1": 1141, "optical_frequencies_at_gamma_cm-1": [42, 70, 70, 84, 84, 85, 85, 96, 116, 118, 118, 118, 129, 129, 131, 131, 134, 134, 138, 138, 141, 141, 144, 151, 156, 161, 171, 171, 171, 171, 179, 179, 193, 193, 194, 194, 196, 204, 204, 204, 219, 219, 221, 221, 223, 227, 227, 227, 229, 229, 243, 246, 262, 263, 263, 265, 265, 271, 271, 276, 276, 280, 281, 283, 283, 301, 301, 306, 324, 413, 415, 415, 430, 430, 439, 439, 450, 459, 459, 464, 479, 547, 548, 548, 553, 553, 556, 561, 561, 570, 583, 583, 596, 598, 598, 609, 613, 615, 615, 947, 948, 951, 951, 954, 954, 994, 994, 1010, 1015, 1015, 1016, 1016, 1027, 1027, 1027, 1027, 1048, 1058, 1058, 1073, 1073, 1083, 1141], "frequencies_at_zone_boundary_cm-1": {"M": [35, 47, 62, 64, 64, 65, 85, 92, 99, 99, 105, 106, 107, 113, 115, 117, 123, 123, 128, 133, 136, 138, 144, 145, 149, 153, 155, 156, 164, 165, 167, 171, 178, 183, 183, 185, 187, 188, 194, 195, 196, 205, 206, 208, 209, 215, 218, 220, 220, 226, 227, 230, 240, 243, 254, 258, 266, 268, 271, 272, 273, 274, 274, 276, 278, 283, 284, 309, 316, 322, 322, 345, 413, 413, 414, 431, 438, 438, 441, 443, 454, 460, 471, 476, 547, 548, 548, 553, 555, 559, 561, 564, 565, 583, 587, 592, 597, 609, 611, 611, 616, 618, 947, 947, 951, 952, 953, 954, 994, 997, 1004, 1017, 1018, 1020, 1024, 1028, 1031, 1035, 1036, 1042, 1057, 1065, 1067, 1100, 1121, 1137], "A": [67, 67, 67, 67, 101, 101, 101, 101, 107, 107, 114, 114, 114, 114, 126, 126, 133, 133, 133, 133, 143, 143, 151, 151, 151, 151, 160, 160, 162, 162, 162, 162, 182, 182, 192, 192, 201, 201, 201, 201, 206, 206, 206, 206, 208, 208, 222, 222, 222, 222, 231, 231, 239, 239, 246, 246, 246, 246, 271, 271, 272, 272, 272, 272, 284, 284, 294, 294, 294, 294, 322, 322, 426, 426, 426, 426, 442, 442, 448, 448, 448, 448, 467, 467, 551, 551, 551, 551, 560, 560, 569, 569, 569, 569, 592, 592, 606, 606, 606, 606, 612, 612, 948, 948, 952, 952, 952, 952, 998, 998, 998, 998, 1009, 1009, 1035, 1035, 1035, 1035, 1069, 1069, 1069, 1069, 1071, 1071, 1112, 1112], "L": [70, 70, 79, 79, 86, 86, 95, 95, 106, 106, 111, 111, 119, 119, 123, 123, 128, 128, 139, 139, 140, 140, 148, 148, 156, 156, 162, 162, 167, 167, 173, 173, 176, 176, 186, 186, 194, 194, 198, 198, 204, 204, 211, 211, 214, 214, 220, 220, 226, 226, 232, 232, 240, 240, 247, 247, 258, 258, 262, 262, 268, 268, 282, 282, 287, 287, 291, 291, 301, 301, 309, 309, 424, 424, 432, 432, 439, 439, 447, 447, 448, 448, 467, 467, 551, 551, 553, 553, 555, 555, 569, 569, 573, 573, 583, 583, 606, 606, 610, 610, 611, 611, 948, 948, 952, 952, 953, 953, 996, 996, 1001, 1001, 1007, 1007, 1037, 1037, 1041, 1041, 1055, 1055, 1070, 1070, 1073, 1073, 1116, 1116]}, "dispersion_cm-1": {"(ζ, 0, 0)": {"ζ = 0": [0, 0, 0, 42, 70, 70, 84, 85, 85, 88, 96, 116, 118, 118, 118, 129, 129, 131, 131, 134, 134, 138, 138, 141, "…", 1058, 1058, 1073, 1083, 1122, 1141], "ζ = 1/4*": [31, 35, 43, 57, 58, 65, 83, 88, 93, 94, 100, 109, 113, 115, 119, "…", 1061, 1069, 1093, 1122, 1139], "ζ = 1/2": [35, 47, 62, 64, 64, 65, 85, 92, 99, 99, 105, 106, 107, 113, 115, "…", 1065, 1067, 1100, 1121, 1137]}, "(ζ, ζ, 0)": {"ζ = 0": [0, 0, 0, 42, 70, 70, 84, 85, 85, 88, 96, 116, 118, 118, 118, 129, 129, 131, 131, 134, 134, 138, 138, 141, "…", 1058, 1058, 1073, 1083, 1122, 1141], "ζ = 1/3*": [36, 56, 56, 75, 75, 80, 80, 82, 91, 100, 101, 104, 104, 109, 114, 114, 125, 125, 126, 135, 143, 143, "…", 1041, 1062, 1064, 1064, 1101, 1129, 1129], "ζ = 1/2": [35, 47, 62, 64, 64, 65, 85, 92, 99, 99, 105, 106, 107, 113, 115, "…", 1065, 1067, 1100, 1121, 1137]}, "(0, 0, ζ)": {"ζ = 0": [0, 0, 0, 43, 70, 70, 84, 84, 85, 85, 96, 116, 118, 118, 118, 129, 129, 131, 131, 134, 134, 138, 138, 141, 141, 149, "…", 1058, 1058, 1073, 1073, 1083, 1096, 1141], "ζ = 1/4*": [43, 43, 71, 71, 78, 81, 81, 91, 98, 102, 102, 111, 111, 117, 126, 126, 129, 129, 131, 138, 138, 147, 147, 148, "…", 1061, 1061, 1073, 1073, 1079, 1100, 1131], "ζ = 1/2": [67, 67, 67, 67, 101, 101, 101, 101, 107, 107, 114, 114, 114, 114, 126, 126, 133, 133, 133, 133, 143, 143, 151, 151, 151, 151, 160, 160, 162, 162, 162, 162, 182, 182, 192, 192, 201, 201, 201, 201, 206, 206, 206, 206, 208, 208, "…", 1009, 1009, 1035, 1035, 1035, 1035, 1069, 1069, 1069, 1069, 1071, 1071, 1112, 1112]}}, "density_of_states": {"bin_width_cm-1": 100, "percent_of_modes": [7, 25, 22, 3, 10, 10, 4, 0, 0, 6, 11, 2]}, "mean_frequency_cm-1": 427, "mean_frequency_by_element_cm-1": {"Ca": 205, "P": 642, "O": 491, "Br": 117}, "debye_temperature_of_the_mean_frequency_K": 818, "widest_gap_cm-1": 328, "branch_groups": [{"branches": 72, "range_cm-1": [0, 356], "kinetic_energy_percent": {"O": 42, "Ca": 41}}, {"branches": 12, "range_cm-1": [413, 479], "kinetic_energy_percent": {"O": 97}}, {"branches": 18, "range_cm-1": [546, 619], "kinetic_energy_percent": {"O": 76, "P": 22}}, {"branches": 6, "range_cm-1": [947, 954], "kinetic_energy_percent": {"O": 98}}, {"branches": 18, "range_cm-1": [991, 1141], "kinetic_energy_percent": {"O": 57, "P": 42}}], "zero_point_energy_meV_per_atom": 79.3, "vibrational_free_energy_meV_per_atom": {"50 K": 79, "100 K": 77, "200 K": 68, "298 K": 51, "600 K": -34, "1000 K": -199}, "vibrational_entropy_J_per_K_mol_atoms": {"50 K": 1.4, "100 K": 5.2, "200 K": 13.1, "298 K": 19.5, "600 K": 33.6, "1000 K": 45.4}, "isochoric_heat_capacity_J_per_K_mol_atoms": {"50 K": 3.2, "100 K": 8.4, "200 K": 14.4, "298 K": 17.6, "600 K": 22.1, "1000 K": 23.8}, "isochoric_specific_heat_at_298_K_J_per_g_K": 0.656, "mean_on_site_force_constant_N_per_m": {"Ca": 118, "P": 1015, "O": 324, "Br": 75}, "rms_displacement_along_one_axis_at_298_K_Å": {"Ca": 0.092, "P": 0.073, "O": 0.104, "Br": 0.11}, "rms_displacement_along_one_axis_at_0_K_Å": {"Ca": 0.05, "P": 0.041, "O": 0.061, "Br": 0.047}, "rms_displacement_by_axis_at_298_K_Å": {"Ca": {"c": 0.078, "perpendicular to c": 0.098}, "P": {"c": 0.073, "perpendicular to c": 0.073}, "O": {"c": 0.1, "perpendicular to c": 0.106}, "Br": {"c": 0.116, "perpendicular to c": 0.107}}}, "structure": {"cell": {"a": 9.811, "c": 6.688}, "sites": [["Ca", "4f", "1/3", "2/3", 0.0055], ["Ca", "6h", 0.2706, 0.0207, 0.25], ["P", "6h", 0.4147, 0.3806, 0.25], ["O", "6h", 0.1422, 0.6404, 0.25], ["O", "6h", 0.5368, 0.1343, 0.25], ["O", "12i", 0.0852, 0.3583, 0.5642], ["Br", "2b", 0, 0, 0]], "relaxed_in": "r²SCAN", "starting_structure": "a calculated one from the Materials Cloud three-dimensional crystals database, as copied in the data set Massive Atomic Diversity"}, "ground_state": {"method": "r²SCAN", "program": "dft", "energy_above_hull_meV_per_atom": 0, "magnetic_order": "none"}, "notes_on_the_results": {"notes": ["The optical frequencies at Γ are without the shift of the longitudinal modes, which takes none above the highest.", "The zone's boundary is listed only where a wave doubles the cell. The softest mode there has 89% of its kinetic energy on Br, and moves the atoms mostly along c. Br moves furthest."]}, "run_times": {"this_property": ["r²SCAN single point, 109 runs: from 16 s (42 atoms, 48 k-points) to 71 s (84 atoms, 24 k-points) on 16 vCPUs (AMD EPYC), summing to 82 min.", "r²SCAN DFPT permittivity and Born charges with their ground state (42 atoms, 36 k-points, further k-points of its own for the field's response): 66 s on 16 vCPUs (AMD EPYC).", "phonopy, phonon spectrum and thermal properties from given force constants (42 atoms): 12 s on 4 vCPUs (AMD EPYC).", "phonopy, phonon density of states from given force constants (42 atoms): 6 s on 4 vCPUs (AMD EPYC).", "phonopy, phonon dispersion from given force constants (42 atoms): 3 s on 4 vCPUs (AMD EPYC).", "Together these used 22 vCPU-hours."]}}